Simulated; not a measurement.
{"reaction": "Bi(NCO)3 → Bi(NCO)2 + NCO", "what": "Loss of NCO from tris(isocyanato)bismuth as a radical, in the gas", "ligands": {"NCO": "isocyanato"}, "about": "Each species is calculated as one uncharged molecule in vacuum, in its lowest form found, whatever its form in a real solid, liquid or vapour. Molecules are chosen to fill series, and some have never been made.", "series": ["Loss of NCO from M(NCO)3 as a radical, in the gas", "Loss of X from BiX3 as a radical, in the gas", "Loss of NCO from Bi(NCO)Z2 as a radical, in the gas"], "method": {"program": "The DFT code, in Gaussian basis sets, with all electrons and scalar relativity (X2C).", "structures": "Shapes, conformers and spins were searched with the learned potential OrbMol-v2. The lowest few of each spin were then relaxed in PBE0-D3(BJ), which also gave the harmonic vibrations. That used x2c-TZVPPall on C and H, and the energies' basis on other atoms.", "energies": "Single points on those structures, each with a search for lower electronic states, in x2c-TZVPPall (quadruple zeta from K on) with added diffuse functions, and with no counterpoise correction. Open shells are unrestricted, and so is a singlet where that lowers it. Each species has the spin that is lowest in ωB97M-V, which is the main method. ωB97M(2) is a double hybrid.", "CCSD(T)": "On restricted Hartree–Fock orbitals, in x2c-TZVPPall, plus MP2's change on going to x2c-QZVPPall with added diffuse functions. Hf to Hg instead have cc-pwCVTZ-PP and cc-pwCVQZ-PP, with core potentials. The valence is correlated, with any shells just under it, and the rest is frozen. It isn't extrapolated to a complete basis.", "thermal_terms": "An ideal gas at 1 bar, of rigid rotors with PBE0-D3(BJ)'s unscaled harmonic vibrations. The entropy of modes under about 100 cm⁻¹ is damped by Grimme's formula. Only one conformer counts, so entropies and free energies of floppy molecules are rough. All the methods share these terms, and the spin–orbit shift.", "charges_and_bond_orders": "Intrinsic charges and spin populations come from the DFT code's own form of intrinsic atomic orbitals, and bond orders are Wiberg–Mayer indices in similar orbitals.", "spin_orbit_coupling": "Its shift is that of self-consistent two-component PBE0, in a triple-zeta basis with spin–orbit core potentials on heavy atoms. A light degenerate radical has its first-order lowering instead, and a free F, Cl or Br atom has its hydride's shift plus that lowering (an atom's from the DFT code's built-in PBE atom)."}, "check_against_measurements": "This reaction counts as unchecked, as the check had too few cases like it. On 36 measured main-group bond enthalpies (nearly all to H, halogens or alkyls, and none of them to Ga or In), ωB97M-V is off by a mean of 10 kJ/mol (3.1%), and passes the marks that were set beforehand.", "check_of_the_search": "Of 139 random reactions that were searched again, with 2.5 times the effort and other random starts, 0 of 263 species and 2 of 32 saddles came out over 4 kJ/mol lower. The largest fall in a barrier was 41 kJ/mol (13%). The reaction enthalpies moved by a mean of 0.1 kJ/mol (0.04%). That leaves out 1 whose repeat hadn't ended.", "products_less_reactants": {"enthalpy_at_298_K_kJ_per_mol": {"ωB97M-V": 288.9, "PBE0-D3(BJ)": 292.1, "r²SCAN-D4": 287.4, "ωB97M(2)": 300.5, "CCSD(T)": 295.0}, "agreement": "The 5 values agree on its sign. They span 13 kJ/mol, or 5% of ωB97M-V's.", "its_parts_kJ_per_mol": {"ωB97M-V electronic energy": 315.6, "spin–orbit shift": -19.0, "PBE0-D3(BJ) zero-point energy": -8.7, "heating to 298 K": 1.0}, "PBE0-D3(BJ)_entropy_at_298_K_J_per_mol_K": 173, "ωB97M-V_Gibbs_energy_at_1_bar_kJ_per_mol": {"298 K": 237, "500 K": 201, "700 K": 164}, "D3(BJ)_dispersion's_part_of_PBE0's_value_kJ_per_mol": 11.2}, "the_broken_bond_in_PBE0-D3(BJ)": {"ligand": "NCO", "distances_Å": {"Bi–N": 2.124}, "bond_order": 0.72, "relaxed_force_constant_N_per_m": 216, "ligand's_intrinsic_charge_e": -0.47, "ligand's_Bader_charge_e": -0.59, "electronic_energy_to_part_the_unrelaxed_fragments_kJ_per_mol": 321, "their_relaxation_afterwards_kJ_per_mol": {"the rest": -2, "the ligand": -1}}, "ceilings_on_the_rate": {"method": "A rough ceiling, as no path was searched: the equilibrium constant, times the rate at which the two products would rejoin if every collision of hard spheres 5 Å across did so, and at most kT/h. A barrier to rejoining, a change of spin or the need to line up makes the real rate lower, perhaps by powers of ten. It's the forward rate alone, in the high-pressure limit, so a small molecule at a reactor's pressure can be far slower, and a surface far faster. The rates aren't checked against measurements, and an error of 10 kJ/mol changes one 8-fold at 300 °C. The methods share their entropies, whose error can be tenfold too, and isn't in the spread.", "200 °C": {"log10_of_the_rate_per_s": {"ωB97M-V": -12.9, "PBE0-D3(BJ)": -13.2, "r²SCAN-D4": -12.7, "ωB97M(2)": -14.2, "CCSD(T)": -13.6}, "spread_across_methods_in_powers_of_ten": 1.4, "in_ωB97M-V": {"set_by": "the products' parting", "ΔH_kJ_per_mol": 288, "log10_of_the_prefactor_of_exp(−ΔH/RT)_per_s": 18.9}}, "300 °C": {"log10_of_the_rate_per_s": {"ωB97M-V": -7.3, "PBE0-D3(BJ)": -7.6, "r²SCAN-D4": -7.2, "ωB97M(2)": -8.4, "CCSD(T)": -7.9}, "spread_across_methods_in_powers_of_ten": 1.2, "in_ωB97M-V": {"set_by": "the products' parting", "ΔH_kJ_per_mol": 287, "log10_of_the_prefactor_of_exp(−ΔH/RT)_per_s": 18.8}}, "400 °C": {"log10_of_the_rate_per_s": {"ωB97M-V": -3.4, "PBE0-D3(BJ)": -3.6, "r²SCAN-D4": -3.3, "ωB97M(2)": -4.3, "CCSD(T)": -3.9}, "spread_across_methods_in_powers_of_ten": 1.0, "in_ωB97M-V": {"set_by": "the products' parting", "ΔH_kJ_per_mol": 286, "log10_of_the_prefactor_of_exp(−ΔH/RT)_per_s": 18.8}}}, "species": [{"species": "Bi(NCO)3", "name": "tris(isocyanato)bismuth", "formula": "C3BiN3O3", "spin": "singlet", "starts_relaxed": {"by the learned potential": 36, "by DFT, until clearly higher": 3}, "in_PBE0-D3(BJ)": {"bonds_to_the_centre": [{"ligand": "NCO", "count": 3, "distances_Å": {"Bi–N": 2.124}, "bond_order": 0.72, "relaxed_force_constant_N_per_m": 216, "ligand's_intrinsic_charge_e": -0.47}], "angles_degrees": {"N–Bi–N": [97]}, "centre's_charge_e": {"intrinsic": 1.42, "Bader": 1.78}, "dipole_moment_D": 5.9, "highest_filled_level_eV": -8.62, "orbital_gap_eV": 6.68, "zero_point_energy_kJ_per_mol": 102.9, "entropy_at_298_K_J_per_mol_K": 455, "strongest_harmonic_infrared_bands_[cm⁻¹,km/mol]": [[409, 169], [688, 78], [1396, 107], [2296, 2140], [2347, 1707]], "atoms_Å": "Bi 0.000 0.000 0.000; O 1.586 -3.696 -0.593; C 0.855 -2.892 -0.180; N 0.056 -2.105 0.278; O 2.193 -0.922 3.297; C 1.662 -0.251 2.510; N 1.128 0.503 1.728; O 3.917 0.486 -0.972; C 2.781 0.301 -1.139; N 1.610 0.107 -1.380"}}, {"species": "Bi(NCO)2", "name": "bis(isocyanato)bismuth", "formula": "C2BiN2O2", "spin": "doublet", "⟨S²⟩_in_ωB97M-V": 0.753, "starts_relaxed": {"by the learned potential": 32, "by DFT, until clearly higher": 4}, "in_PBE0-D3(BJ)": {"bonds_to_the_centre": [{"ligand": "NCO", "count": 2, "distances_Å": {"Bi–N": 2.115}, "bond_order": 0.79, "relaxed_force_constant_N_per_m": 226, "ligand's_intrinsic_charge_e": -0.45}], "angles_degrees": {"N–Bi–N": [94]}, "centre's_charge_e": {"intrinsic": 0.93, "Bader": 1.2}, "centre's_intrinsic_spin_population": 0.9, "dipole_moment_D": 4.79, "highest_filled_level_eV": -6.22, "orbital_gap_eV": 2.76, "zero_point_energy_kJ_per_mol": 67.5, "entropy_at_298_K_J_per_mol_K": 396, "strongest_harmonic_infrared_bands_[cm⁻¹,km/mol]": [[400, 76], [432, 39], [633, 36], [2304, 1846], [2331, 1370]], "atoms_Å": "Bi 0.000 0.000 0.000; O 1.903 -2.902 2.158; C 1.542 -2.299 1.230; N 1.206 -1.724 0.221; O -1.483 1.745 3.498; C -0.919 1.021 2.777; N -0.317 0.238 2.086"}}, {"species": "NCO", "name": "the neutral radical of the isocyanato ligand", "formula": "CNO", "smiles": "[N]=C=O", "spin": "doublet", "⟨S²⟩_in_ωB97M-V": 0.764}], "run_times": ["search over shapes, conformers and spins, with the learned potential OrbMol-v2, 3 runs (3 to 10 atoms): 10 to 84 s each on 4 vCPUs (AMD EPYC).", "PBE0-D3(BJ) relaxations and vibrations, in the DFT code (10 atoms): 467 s on 8 vCPUs (AMD EPYC).", "single points in four functionals, with PBE0's charges and bond orders, in the DFT code (10 atoms): 113 s on 8 vCPUs (AMD EPYC).", "PBE0-D3(BJ) relaxations and vibrations, in the DFT code, 2 runs (3 to 7 atoms): 67 to 1,162 s each on 4 vCPUs (AMD EPYC, Intel Xeon).", "single points in four functionals, with PBE0's charges and bond orders, in the DFT code, 2 runs (3 to 7 atoms): 20 to 120 s each on 4 vCPUs (AMD EPYC).", "PBE0 single points without and with spin–orbit coupling, in the DFT code, 3 runs (3 to 10 atoms): 14 to 41 s each on 4 vCPUs (AMD EPYC).", "CCSD(T) in a triple-zeta basis, and MP2 in a quadruple-zeta one, in the DFT code, 2 runs (7 to 10 atoms): 224 to 232 s each on 16 vCPUs (AMD EPYC).", "CCSD(T) in a triple-zeta basis, and MP2 in a quadruple-zeta one, in the DFT code (3 atoms): 20 s on 4 vCPUs (AMD EPYC).", "PBE0-D3(BJ) single points of the two unrelaxed fragments, in the DFT code (7 atoms): 16 s on 4 vCPUs (AMD EPYC)."]}